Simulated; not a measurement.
{"material": "amorphous SiO₂/largely crystalline HfO₂ with an oxide layer of 75% Sc and 25% Nb", "family": "dipole layers between amorphous silica and largely crystalline hafnia", "design": {"dopant": "Sc", "codopant": "Nb", "share": 25}, "added_cations_1e14_per_cm2": {"Nb": 1.81, "Sc": 5.44}, "method": "Learned potentials made this structure. NEP89 quenched the two films, and PET-MAD relaxed them, and then, with every mass set to 25 u, melted the middle of the stack at 5000 K, held it at 3200 K for 4.5 ps, cooled it to 1400 K in 9 ps and then to 100 K, and relaxed it. r²SCAN at 500 eV (PAW, Γ point, dipole correction) then relaxed it for up to 12 steps, towards 0.12 eV/Å. Atoms tagged 0 stayed where the potentials put them, and those tagged 2 moved as one body. The undoped stacks' and crystalline oxides' values were calculated beforehand in the DFT code, with the same PAW files. A threshold shift is the vacuum step of a blank, which is the same stack with a layer of HfO₂, less this stack's.", "check_against_measurements": "This method missed its check: for six elements, differences between mean shifts were 0.32 V off, where 0.25 was allowed and predicting no change gives 0.44. That supports a large change's direction, and not its size. The other quantities are unchecked. No measured shift was compared for Nb. Measured with Sc alone, in other stacks: −0.05 V for a whole film of its oxide, with fixed charge taken out (Adachi et al., ECS Transactions 11(4), 157, 2007).", "limits": "There is no silicon channel, gate metal or fixed charge, and the layer was put at the interface by hand. The potentials have no explicit long-range electrostatics. PET-MAD's energies favour large dipoles more than r²SCAN's do, so it probably exaggerates differences between layers. The slab's free faces can set its gap. The melt's height is fixed by an assumed volume for each oxide, which the added thickness mostly repeats.", "note": "This is one small glass. Its step scatters from glass to glass by 0.6 to 1.2 V, depending on the layer, so only the mean of many is a prediction. A state's shares are as the DFT code divides it among the atoms, and another division would give other shares.", "zero_of_the_shifts": "The blank only adds HfO₂ to HfO₂, which should shift nothing, yet its vacuum step lies 0.26 ± 0.05 V from that of the stack with no layer, for an unknown cause. So the zero of these shifts is unsure by about that much, and those from the blank were mostly more negative than the measured ones. This layer's mean shift is negative from the blank and positive from the stack with no layer, so the calculation doesn't show which way it moves a threshold.", "threshold_shift_of_all_cells_V": {"mean": -0.209, "standard_error": 0.058, "cells": 128, "mean_from_the_stack_with_no_layer": 0.055}, "r2SCAN": {"vacuum_step_hafnia_less_silica_eV": -0.06, "slab_gap_eV": 3.067, "highest_filled_state_shares": {"O": 0.95, "Si": 0.03, "Hf": 0.01, "Sc": 0.02, "Nb": 0.0}, "lowest_empty_state_shares": {"O": 0.53, "Si": 0.46, "Hf": 0.0, "Sc": 0.01, "Nb": 0.0}, "threshold_shift_V": -0.688, "largest_force_left_eV_per_angstrom": 0.067, "dopants": {"Nb": {"effective_coordination_number": 4.66, "oxygen_bond_angstrom": 1.924, "share_of_its_oxygens_on_Si": 0.22, "share_of_its_oxygens_on_Hf": 0.33}, "Sc": {"effective_coordination_number": 4.96, "oxygen_bond_angstrom": 2.084, "share_of_its_oxygens_on_Si": 0.46, "share_of_its_oxygens_on_Hf": 0.5}}, "Si_O_Si_bridges": 41, "oxygens_on_one_Si": 13, "O_O_bonds": 0}, "structure_from_the_learned_potentials": {"cell_angstrom": [10.5, 10.5, 29.0], "elements": "O Si Si O Si Si O O O O O O O O Si Si O Si O O Si O Si O O O O O O O O O Si Si Si Si O Si O O O O O O O O O Si Si Si O O Si O Si Si Si O O Si O Si O O O O O O O O Si O O O O Hf O Hf Hf O O Hf O O Hf O O O O O O O O O Hf O O O O Hf Hf O Hf Hf Hf O O Hf O Hf O O Hf Hf Hf O Hf O Hf Hf O Hf O O O O O O O O O O O O Hf O O Hf O O Hf Hf O O O Sc Sc Sc O Nb O O O O Sc Sc O Nb Sc O O O O O O O", "tags": "0011110101001001111010101000011110000011100111111000010001011110000010012121122121112112222211121212122112222122222112121111111221211112222112121111111111111111111111", "positions_angstrom": [[3.792, 8.636, 7.679], [7.759, 6.128, 5.946], [0.32, 2.057, 9.421], [7.036, 8.863, 11.842], [0.394, 8.41, 8.958], [1.35, 10.221, 10.956], [2.529, 9.743, 5.75], [3.942, 4.882, 9.797], [0.84, 8.974, 7.553], [9.724, 7.389, 8.957], [9.82, 1.981, 8.081], [0.315, 0.647, 6.061], [1.168, 8.656, 10.291], [5.934, 2.507, 5.655], [5.158, 8.145, 8.42], [4.971, 7.321, 14.684], [6.28, 2.061, 12.551], [3.068, 1.339, 9.144], [4.072, 2.413, 11.142], [5.305, 6.587, 8.038], [9.412, 4.328, 11.113], [7.894, 6.068, 7.557], [4.074, 4.096, 11.207], [7.062, 10.428, 5.61], [6.552, 2.767, 9.967], [6.581, 5.103, 5.498], [7.075, 1.338, 7.808], [5.059, 8.904, 5.372], [7.426, 7.683, 5.537], [5.111, 8.488, 9.991], [0.78, 8.116, 16.064], [6.486, 0.187, 10.007], [6.695, 3.265, 11.524], [0.003, 4.905, 6.085], [1.467, 10.311, 6.834], [2.9, 5.617, 5.879], [6.392, 8.9, 7.678], [5.436, 4.038, 5.963], [7.656, 1.126, 16.667], [2.942, 4.513, 12.262], [10.129, 3.04, 10.468], [0.161, 3.307, 5.932], [8.515, 2.015, 5.759], [5.575, 4.431, 11.751], [2.777, 0.222, 10.325], [1.929, 2.549, 9.471], [4.814, 10.429, 11.91], [8.276, 10.435, 15.746], [6.141, 1.447, 9.091], [7.073, 1.446, 6.189], [10.377, 5.223, 7.684], [4.625, 1.343, 8.387], [3.629, 8.592, 6.043], [8.736, 5.14, 9.858], [6.535, 8.962, 6.038], [9.963, 1.967, 6.461], [4.356, 5.309, 8.303], [5.946, 9.197, 18.119], [9.2, 5.596, 5.364], [4.731, 1.452, 12.392], [4.088, 1.826, 13.81], [5.888, 9.556, 11.013], [0.235, 0.517, 10.03], [1.372, 5.433, 5.411], [4.016, 4.548, 5.292], [2.956, 5.472, 7.504], [5.168, 4.098, 7.578], [2.117, 0.875, 7.908], [8.139, 3.793, 11.955], [3.246, 7.139, 5.471], [9.157, 5.873, 8.536], [4.676, 1.502, 16.535], [4.308, 7.498, 23.708], [2.604, 3.643, 18.204], [0.81, 10.312, 23.663], [5.896, 0.011, 19.629], [4.263, 9.147, 20.064], [0.81, 3.692, 22.173], [4.31, 8.944, 22.186], [2.001, 1.07, 17.652], [6.062, 5.107, 21.692], [2.557, 5.224, 19.471], [4.272, 6.436, 19.508], [3.857, 6.209, 14.223], [4.309, 3.691, 22.176], [1.565, 7.664, 13.714], [4.16, 7.695, 16.116], [6.062, 10.357, 21.702], [0.809, 5.058, 23.648], [7.808, 10.311, 23.663], [7.812, 5.058, 23.648], [2.56, 5.106, 21.692], [7.847, 4.015, 19.925], [6.074, 4.095, 17.973], [2.522, 10.428, 19.537], [7.807, 2.254, 23.704], [6.46, 6.678, 14.861], [7.807, 7.498, 23.707], [7.786, 6.621, 19.788], [6.059, 6.354, 23.278], [7.844, 8.08, 18.112], [4.308, 2.252, 23.706], [0.81, 8.945, 22.189], [2.267, 6.831, 15.576], [7.917, 2.81, 17.91], [2.56, 2.577, 21.891], [9.56, 7.831, 21.897], [7.81, 8.945, 22.187], [9.558, 10.358, 21.707], [6.144, 5.391, 19.551], [6.059, 7.831, 21.895], [2.559, 10.358, 21.704], [9.559, 6.352, 23.278], [9.558, 1.11, 23.287], [2.559, 6.353, 23.278], [0.815, 9.134, 20.024], [9.506, 5.392, 19.507], [0.81, 2.254, 23.703], [9.717, 10.475, 19.645], [6.059, 1.106, 23.285], [2.309, 6.397, 17.599], [0.721, 7.867, 18.181], [7.314, 0.196, 14.426], [6.516, 1.741, 18.965], [2.592, 8.964, 18.119], [1.634, 5.16, 14.679], [9.714, 3.984, 18.007], [9.559, 2.579, 21.893], [4.314, 10.31, 23.66], [6.234, 6.657, 17.753], [4.311, 5.057, 23.649], [0.835, 6.43, 19.672], [0.805, 3.941, 20.066], [9.652, 9.233, 18.12], [4.371, 7.922, 18.163], [9.56, 5.106, 21.691], [6.058, 2.578, 21.892], [7.808, 3.693, 22.174], [2.56, 7.832, 21.896], [4.392, 3.989, 20.065], [0.776, 2.645, 18.51], [2.559, 1.108, 23.286], [7.812, 9.499, 19.934], [0.81, 7.498, 23.707], [4.121, 1.127, 19.544], [3.386, 3.96, 14.32], [7.219, 8.702, 13.805], [6.406, 5.084, 16.121], [7.88, 8.904, 16.193], [0.44, 9.239, 14.288], [9.398, 8.539, 13.693], [9.438, 1.566, 18.515], [1.034, 10.144, 12.494], [9.878, 0.02, 15.379], [1.469, 5.871, 12.852], [4.558, 2.723, 18.445], [0.946, 1.203, 19.944], [2.856, 1.157, 15.918], [6.245, 2.022, 15.208], [2.224, 10.234, 14.988], [5.124, 3.894, 15.223], [10.383, 5.272, 11.92], [5.221, 8.649, 13.876], [9.448, 6.741, 17.917], [7.577, 3.496, 15.979], [2.142, 2.715, 15.363]]}, "structure_after_r2SCAN": {"cell_angstrom": [10.5, 10.5, 29.0], "elements": "O Si Si O Si Si O O O O O O O O Si Si O Si O O Si O Si O O O O O O O O O Si Si Si Si O Si O O O O O O O O O Si Si Si O O Si O Si Si Si O O Si O Si O O O O O O O O Si O O O O Hf O Hf Hf O O Hf O O Hf O O O O O O O O O Hf O O O O Hf Hf O Hf Hf Hf O O Hf O Hf O O Hf Hf Hf O Hf O Hf Hf O Hf O O O O O O O O O O O O Hf O O Hf O O Hf Hf O O O Sc Sc Sc O Nb O O O O Sc Sc O Nb Sc O O O O O O O", "tags": "0011110101001001111010101000011110000011100111111000010001011110000010012121122121112112222211121212122112222122222112121111111221211112222112121111111111111111111111", "positions_angstrom": [[3.792, 8.636, 7.679], [7.759, 6.128, 5.946], [0.323, 2.01, 9.422], [7.223, 8.815, 11.654], [0.375, 8.416, 8.953], [1.417, 10.156, 10.893], [2.529, 9.743, 5.75], [3.94, 4.864, 9.785], [0.84, 8.974, 7.553], [9.709, 7.39, 8.94], [9.82, 1.981, 8.081], [0.315, 0.647, 6.061], [1.214, 8.592, 10.256], [5.934, 2.507, 5.655], [5.158, 8.145, 8.42], [5.212, 7.158, 14.441], [6.286, 2.004, 12.514], [3.086, 1.331, 9.144], [4.127, 2.332, 11.018], [5.305, 6.587, 8.038], [9.419, 4.276, 11.092], [7.894, 6.068, 7.557], [4.088, 4.017, 11.154], [7.062, 10.428, 5.61], [6.601, 2.736, 9.952], [6.581, 5.103, 5.498], [7.075, 1.338, 7.808], [5.059, 8.904, 5.372], [7.426, 7.683, 5.537], [5.132, 8.438, 9.991], [0.991, 8.017, 15.865], [6.489, 0.148, 9.957], [6.714, 3.225, 11.508], [0.003, 4.905, 6.085], [1.467, 10.311, 6.834], [2.9, 5.617, 5.879], [6.392, 8.9, 7.678], [5.436, 4.038, 5.963], [7.877, 0.997, 16.444], [2.946, 4.36, 12.208], [10.103, 2.951, 10.486], [0.161, 3.307, 5.932], [8.515, 2.015, 5.759], [5.574, 4.368, 11.718], [2.836, 0.163, 10.273], [1.927, 2.519, 9.492], [4.891, 10.346, 11.876], [8.47, 10.301, 15.525], [6.142, 1.427, 9.087], [7.073, 1.446, 6.189], [10.377, 5.223, 7.684], [4.625, 1.343, 8.387], [3.629, 8.592, 6.043], [8.749, 5.083, 9.828], [6.535, 8.962, 6.038], [9.963, 1.967, 6.461], [4.356, 5.309, 8.303], [6.248, 9.102, 17.869], [9.2, 5.596, 5.364], [4.749, 1.37, 12.299], [4.016, 1.737, 13.656], [5.97, 9.488, 10.977], [0.277, 0.444, 9.974], [1.372, 5.433, 5.411], [4.016, 4.548, 5.292], [2.956, 5.472, 7.504], [5.168, 4.098, 7.578], [2.117, 0.875, 7.908], [8.144, 3.771, 11.953], [3.246, 7.139, 5.471], [9.157, 5.873, 8.536], [4.918, 1.344, 16.287], [4.603, 7.425, 23.441], [2.909, 3.556, 17.954], [1.106, 10.239, 23.396], [6.193, -0.078, 19.372], [4.561, 9.056, 19.791], [1.105, 3.619, 21.906], [4.606, 8.871, 21.919], [2.319, 0.945, 17.442], [6.357, 5.034, 21.425], [2.849, 5.136, 19.22], [4.565, 6.346, 19.259], [4.087, 6.035, 14.062], [4.604, 3.618, 21.908], [1.817, 7.573, 13.513], [4.457, 7.606, 15.873], [6.357, 10.284, 21.435], [1.104, 4.985, 23.381], [8.103, 10.238, 23.396], [8.107, 4.986, 23.381], [2.855, 5.033, 21.425], [8.14, 3.92, 19.649], [6.352, 3.988, 17.718], [2.814, 10.345, 19.27], [8.102, 2.181, 23.437], [6.71, 6.535, 14.596], [8.102, 7.426, 23.44], [8.067, 6.531, 19.539], [6.354, 6.281, 23.011], [8.129, 7.972, 17.907], [4.603, 2.179, 23.439], [1.105, 8.872, 21.922], [2.536, 6.804, 15.393], [8.211, 2.719, 17.667], [2.856, 2.504, 21.624], [9.855, 7.758, 21.63], [8.105, 8.872, 21.92], [9.854, 10.285, 21.44], [6.425, 5.293, 19.292], [6.354, 7.758, 21.628], [2.854, 10.285, 21.437], [9.854, 6.279, 23.011], [9.853, 1.037, 23.02], [2.854, 6.28, 23.011], [1.1, 9.063, 19.756], [9.804, 5.288, 19.249], [1.105, 2.181, 23.436], [10.006, 10.403, 19.381], [6.354, 1.033, 23.018], [2.593, 6.302, 17.378], [0.994, 7.782, 17.986], [7.512, 0.054, 14.202], [6.815, 1.653, 18.725], [2.881, 8.855, 17.861], [1.806, 5.12, 14.608], [9.999, 3.896, 17.734], [9.854, 2.506, 21.626], [4.609, 10.237, 23.393], [6.515, 6.547, 17.502], [4.606, 4.984, 23.382], [1.124, 6.345, 19.45], [1.09, 3.854, 19.781], [9.92, 9.146, 17.869], [4.676, 7.839, 17.932], [9.855, 5.033, 21.424], [6.353, 2.505, 21.625], [8.103, 3.62, 21.907], [2.855, 7.759, 21.629], [4.69, 3.901, 19.797], [1.074, 2.557, 18.224], [2.854, 1.036, 23.019], [8.105, 9.404, 19.681], [1.105, 7.425, 23.44], [4.422, 1.032, 19.297], [3.496, 3.873, 14.263], [7.453, 8.532, 13.615], [6.631, 4.944, 15.878], [8.108, 8.762, 15.943], [0.611, 9.104, 14.146], [9.613, 8.342, 13.501], [9.73, 1.474, 18.229], [1.142, 10.116, 12.431], [10.068, -0.088, 15.162], [1.528, 5.769, 12.781], [4.837, 2.622, 18.195], [1.228, 1.127, 19.673], [3.09, 1.041, 15.667], [6.508, 1.893, 15.027], [2.414, 10.08, 14.836], [5.313, 3.736, 15.043], [10.407, 5.227, 11.861], [5.436, 8.454, 13.58], [9.744, 6.646, 17.686], [7.819, 3.367, 15.723], [2.258, 2.616, 15.305]]}, "run_times": ["melt and quench of 2 cells with the learned potential PET-MAD, 64 runs (166 atoms): 2,977 to 4,756 s each on 4 vCPUs (AMD EPYC, Intel Xeon).", "r²SCAN relaxation, 128 runs (166 atoms): 106 to 1,069 s each on 16 vCPUs (AMD EPYC, Intel Xeon).", "HSE06 single point, 4 runs (166 atoms): 467 to 502 s each on 16 vCPUs (AMD EPYC)."]}